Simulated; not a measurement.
{"formula": "V6AlSb", "space_group": "Amm2", "property": "Mössbauer parameters", "of": {"nucleus": "121Sb"}, "method": {"name": "r²SCAN", "program": "dft", "known_error": "In our tests its isomer shifts missed 16 measured ones by 0.5 mm/s on average, and its quadrupole couplings missed 83 measured ones of various elements, three of them Sb's, by 10% in the median."}, "notes": ["The parameters are for atoms at rest. Velocities are for the γ ray of 37.13 keV. The coupling is eQVzz, for the ground level's tabulated quadrupole moment Q of −543 mb (Stone, IAEA, INDC(NDS)-0833, 2021).", "The hyperfine field rests on the calculated magnetic order, leaves out its orbital and dipolar parts, and isn't given as a value. At Sb in Pd₂MnSb it was 15% too large (Phys. Rev. C 13, OSTI 7362589).", "The isomer shift is against InSb, from the density at the nucleus by a straight line that is fitted to the measured shifts of 16 sites. In our tests that line put InSb itself at +0.47 mm/s, and not at zero. How well it ranks similar crystals hasn't been tested.", "Spin–orbit coupling is left out, which can move the gradients at and beside Sb. In our tests it moved some heavy elements' by next to nothing, and Bi's in Bi₂Se₃ by over half.", "The gradients are those of the magnetic state, whose order, uneven filling of the orbitals or slight distortion can give a site a gradient or an asymmetry that the structure's symmetry forbids."], "caution": "The crystal's structure or ground state is in some doubt; see the notes after the results.", "structure": {"cell": {"a": 4.36, "b": 5.878, "c": 9.014}, "sites": [["V", "2a", 0, 0, 0], ["V", "2b", 0.5, 0, 0.2641], ["V", "4d", 0, 0.23, 0.2309], ["V", "4e", 0.5, 0.2486, 0.0308], ["Al", "2a", 0, 0, 0.4788], ["Sb", "2b", 0.5, 0, 0.7845]], "relaxed_in": "r²SCAN", "starting_structure": "a calculated one from the Alexandria database"}, "values": {"sites": {"Sb": {"isomer_shift_mm_per_s": 3.16, "quadrupole_coupling_mm_per_s": -1.04, "Vzz_1e21_V_per_m2": 2.37, "asymmetry": 0.1, "Vzz_axis": "along b (towards a neighbouring V)", "contact_hyperfine_field_T": null}}}, "ground_state": {"method": "r²SCAN", "program": "dft", "energy_above_hull_meV_per_atom": 93, "magnetic_order": "ferrimagnetic", "kind_of_order_is_decided_in_this_method": false}, "notes_on_the_results": {"notes": ["At Sb the calculation gives a contact hyperfine field of −4.5 T, counted as positive along the crystal's net spin moment.", "By Löwdin's projections, Sb's valence shell holds 1.47 s and 3.79 p electrons, of which the p orbital along the axis of Vzz holds 1.25 electrons, and the two across it 1.27 each on average. These counts move charge from anions to cations, so they compare only between sites with like neighbours, and to about 0.03 electron. In our tests an imbalance of under 0.2 electron followed the gradient poorly. In a few test crystals an s electron was worth about −19 mm/s of shift, and a p electron +1.", "The remaining notes are on the crystal's structure and ground state.", "Another structure of this formula, one from the Materials Project in space group Pm-3, lies 30 meV per atom below the crystal.", "The magnetic order is undecided, since the lowest states are too close to rank with confidence. DFT often gives a metal weak moments that the real one lacks, so this one's may not be real."]}, "run_times": {"this_property": ["r²SCAN single point with electric field gradients, 2 runs (8 atoms, spin-polarised): 2.5 min (1,728 k-points) and 6.8 min (3,840 k-points) on 16 vCPUs (Intel Xeon).", "r²SCAN single point (8 atoms, 768 k-points, spin-polarised): 39 s on 16 vCPUs (AMD EPYC).", "Together these used 2.7 vCPU-hours."]}}